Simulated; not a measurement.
{"formula": "Y5ScZn4", "space_group": "Pmmm", "property": "magnetic moments under pressure", "method": {"name": "r²SCAN, from cells of slightly less and more volume with the shape and atoms relaxed, at 0 K", "program": "dft", "known_error": "In our tests of r²SCAN on three strongly magnetic metals, the net moment's fall with pressure was within 12% of the measured one in two of them, but three times too small in YFe₂, and in 29 crystals whose d ln m/d ln V was 1 or more, another meta-GGA found no magnetic order in half, and typically differed by a factor of two in the rest."}, "notes": ["The remaining notes are on the crystal's structure and ground state.", "r²SCAN can give a metal moments that are too large, or that the real one lacks, and can choose the wrong order."], "values": {"log_moment_slope_with_log_volume": 0.16, "hydrostatic_bulk_modulus_GPa": 59.4}, "structure": {"cell": {"a": 3.545, "b": 14.253, "c": 19.062}, "sites": [["Y", "1a", 0, 0, 0], ["Y", "1e", 0, 0.5, 0], ["Y", "2m", 0, 0.25, 0], ["Y", "2q", 0, 0, 0.1873], ["Y", "2q", 0, 0, 0.3728], ["Y", "2r", 0, 0.5, 0.1875], ["Y", "2r", 0, 0.5, 0.3733], ["Y", "4u", 0, 0.2503, 0.187], ["Y", "4u", 0, 0.2497, 0.3754], ["Sc", "2p", 0.5, 0.1171, 0.5], ["Sc", "2p", 0.5, 0.3799, 0.5], ["Zn", "4v", 0.5, 0.1252, 0.0946], ["Zn", "4v", 0.5, 0.1262, 0.281], ["Zn", "4v", 0.5, 0.374, 0.2823], ["Zn", "4v", 0.5, 0.375, 0.0941]], "relaxed_in": "r²SCAN", "starting_structure": "a calculated one from the Alexandria database"}, "ground_state": {"method": "r²SCAN", "program": "dft", "energy_above_hull_meV_per_atom": 29, "magnetic_order": "ferrimagnetic"}, "notes_on_the_results": {"notes": ["With 2% less and more volume (steps of 0.02 in ln V), and the shape and atoms relaxed, in the same magnetic order, the pressure changes by +1.23 and −1.15 GPa, which is a bulk modulus of 59.4 GPa. Each 1% of volume changes a by 0.31%, b by 0.32% and c by 0.37%.", "The integral of the spin density's size, which is 0.23 μB per atom, changes by −0.44% when squeezed and by +0.21% when stretched, so d ln m/d ln V is 0.16. The net moment changes by +0.013 and −0.014 μB per formula unit.", "The remaining notes are on the crystal's structure and ground state.", "The crystal's relaxation began in space group P4/mmm with 10 atoms in the primitive cell, and didn't keep that symmetry.", "Against the structure on which the magnetic orders were first compared, the lowest one's relaxation shifts atoms by up to 0.11 Å."]}, "run_times": {"this_property": ["r²SCAN relaxation in a fixed cell, 6 runs (40 atoms, 108 k-points, spin-polarised): from 6.0 min to 8.9 min (both of those: 3 steps) on 16 vCPUs, summing to 44 min."]}}